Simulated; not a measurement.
{"formula": "TbPtSb", "space_group": "F-43m", "property": "effective masses", "method": {"name": "r²SCAN without spin–orbit coupling or phonons, as the bare bands' conductivity masses, averaged over each edge's carriers at 300 K", "program": "Our DFT code and BoltzTraP2 26.3.1", "known_error": "We have no test with 4f electrons in the core, and in our tests on two lead chalcogenides, of whose gaps spin–orbit coupling takes much, masses without it were about four times the measured ones or more."}, "notes": ["The distance to the next band is the least at one k-point, among the states within 0.1 eV of the edge.", "A density-of-states mass gives the effective density of states at 300 K, and can lie under the conductivity mass where a band isn't parabolic.", "Real 4f levels, which are left out, can lie within the gap, and then take the place of a band edge.", "Spin–orbit coupling splits a degenerate valence top, and in our tests on nine cubic crystals made the holes' density-of-states mass 1.8 times lighter.", "The remaining notes are on the crystal's structure and ground state.", "Tb is calculated as trivalent, with its 4f electrons held in the core, so their moment and levels are left out. Its PAW file is pslibrary's, regenerated with an added f projector that was set by agreement with VASP.", "The ground state's band edges weren't searched for again with spin–orbit coupling, so its gap with that may be too wide. The ground state's two gaps alone don't show whether spin–orbit coupling has inverted the bands.", "With spin–orbit coupling a gap in r²SCAN is usually too narrow, unless the bands are inverted, so it needn't be nearer the real one than the gap without.", "The ground state's values with spin–orbit coupling are our DFT code's without it, plus the changes that VASP finds in r²SCAN, since our DFT code can't add it with our PAW files that hold 4f electrons in the core."], "caution": "Some of these results are doubtful; see the notes after them.", "structure": {"cell": {"a": 6.59}, "sites": [["Tb", "4a", 0, 0, 0], ["Pt", "4c", 0.25, 0.25, 0.25], ["Sb", "4b", 0.5, 0.5, 0.5]], "relaxed_in": "r²SCAN", "starting_structure": "a calculated one from the Materials Project"}, "values": {"electron_mass_mₑ": 0.076, "electron_density_of_states_mass_mₑ": 0.063, "effective_density_of_conduction_states_at_300_K_per_cm3": 4e+17, "conduction_bottom_at": "Γ", "distance_to_the_next_conduction_band_eV": 1.12, "hole_mass_mₑ": 0.24, "hole_density_of_states_mass_mₑ": 0.79, "effective_density_of_valence_states_at_300_K_per_cm3": 1.8e+19, "valence_top_at": "Γ", "distance_to_the_next_valence_band_eV": 0.0}, "ground_state": {"method": "r²SCAN", "program": "our DFT code", "energy_above_hull_meV_per_atom": 0, "magnetic_order_without_4f_moments": "none"}, "notes_on_the_results": {"notes": ["Spin–orbit coupling, which is left out, takes much of r²SCAN's gap, so the real masses may be far from these, and even several times lighter.", "Three bands meet at the valence top.", "Spin–orbit coupling, which is left out, may take much of so narrow a gap or invert it, which would make these masses false.", "The remaining notes are on the crystal's structure and ground state.", "Without spin–orbit coupling, a narrow gap in r²SCAN of a compound of Sb, Te, Hg or Tl can be too wide as well as too narrow."]}, "run_times": {"this_property": ["Our DFT code, r²SCAN single point with band energies, 6 runs (3 atoms, 7×7×7 k-mesh): from 7 s (bands at 117 k-points) to 14 s (bands at 320 k-points) on 4 vCPUs (AMD EPYC), summing to 58 s.", "BoltzTraP2, band interpolation and Boltzmann transport (3 atoms, 4 bands, 375 irreducible k-points): 21 s on 4 vCPUs (Intel Xeon).", "Together these used 5.3 vCPU-minutes."]}}